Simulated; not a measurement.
{"series": "HI* → H* + I* on Rh(111)", "what_changes": "the layer that covers the face", "about": "These values are gathered from the members' own records, and the series may have further members that aren't given here. A pair of members is compared in the methods that have both. The methods disagree on it if two put it in opposite orders, each by more than any stated margin, and it's otherwise too close to tell if one is within that margin. Signs are counted likewise. A percentage is null where the mean size is within the margin. Agreement between methods doesn't show that they're right.", "quantities": [{"quantity": "the top above the free molecule, in eV", "methods_and_checks": ["Plane-wave PAW DFT. rev-vdW-DF2 made the structures and vibrations, from starts that learned potentials proposed, and r²SCAN+rVV10, optB88-vdW and RPBE are single points on those structures. optB88-vdW is close kin to rev-vdW-DF2, so their agreement shows little. RPBE has no dispersion, so it binds large fragments too weakly, to the slab and to each other. A star marks what is adsorbed. Energies are electronic, with no zero-point energy unless they say so. PET-MAD ran with D3 dispersion. A covered cell keeps its whole layer, and no barrier to getting through that is counted. Against 15 barriers of small molecules on Ru, Rh, Ir and NiAl, derived from measurements (three are those of functionals that match molecular beams, one of them RPBE), the mean absolute error was 0.41 eV (46% of the mean size) in rev-vdW-DF2, 0.50 (55%) in r²SCAN+rVV10, 0.35 (39%) in optB88-vdW and 0.16 (18%) in RPBE. On average rev-vdW-DF2 put the 7 from the gas 0.56 eV (77%) too low, the 5 splittings on the surface 0.29 eV (31%) too low and the 3 recombinations 0.28 eV (22%) too high. In rev-vdW-DF2, 29 differences between them of over 0.2 eV (0.87 on average) were 58% off, and 86% had the right sign. So rev-vdW-DF2 missed our pass mark (0.2 eV and 25%, with differences under 50% off and 85% right in sign). RPBE met it. Trends between faces are barely tested. No measured case had a halogen, a precursor or a large ligand, or was on Mo or a silicide. That check is of clean faces. Among spectators only two values were checked, water's binding among O on Ru and CO's barrier to burning among O on Rh (with 0.44 of a layer, against the measured 0.5), and the mean absolute error was 0.18 eV (20% of the mean size) in rev-vdW-DF2, 0.33 (37%) in r²SCAN+rVV10, 0.18 (21%) in optB88-vdW and 0.27 (30%) in RPBE. These are too few for a pass."], "members": [{"member": "hfac*, 2 in the cell, or 1.3 a nm² (hfac is hexafluoroacetylacetonate, C5HO2F6)", "note": "The saddle's mode hardly changes the reacting I–H distance, so it's mainly another motion, such as a turn, a slide or an approach to the slab. Its own record lists doubts.", "rev-vdW-DF2": -0.96, "r²SCAN+rVV10": -1.12, "optB88-vdW": -0.94, "RPBE": -0.06}, {"member": "(Cp)*, 3 in the cell, or 1.9 a nm² (Cp is cyclopentadienyl, C5H5)", "note": "The saddle's mode hardly changes the reacting I–H distance, so it's mainly another motion, such as a turn, a slide or an approach to the slab. Its own record lists doubts.", "rev-vdW-DF2": -0.58, "r²SCAN+rVV10": -0.71, "optB88-vdW": -0.6, "RPBE": 0.19}, {"member": "(EtCp)*, 3 in the cell, or 1.9 a nm² (EtCp is ethylcyclopentadienyl, C7H9)", "note": "The saddle's mode hardly changes the reacting I–H distance, so it's mainly another motion, such as a turn, a slide or an approach to the slab. Its own record lists doubts.", "rev-vdW-DF2": -0.47, "r²SCAN+rVV10": -0.57, "optB88-vdW": -0.48, "RPBE": 0.29}, {"member": "(MeCp)*, 3 in the cell, or 1.9 a nm² (MeCp is methylcyclopentadienyl, C6H7)", "note": "The saddle's mode hardly changes the reacting I–H distance, so it's mainly another motion, such as a turn, a slide or an approach to the slab. Its own record lists doubts.", "rev-vdW-DF2": -0.64, "r²SCAN+rVV10": -0.77, "optB88-vdW": -0.62, "RPBE": 0.16}, {"member": "acac*, 3 in the cell, or 1.9 a nm² (acac is acetylacetonate, C5H7O2)", "note": "The saddle's mode hardly changes the reacting I–H distance, so it's mainly another motion, such as a turn, a slide or an approach to the slab. Its own record lists doubts.", "rev-vdW-DF2": -0.63, "r²SCAN+rVV10": -0.75, "optB88-vdW": -0.65, "RPBE": 0.22}, {"member": "Me-amd*, 4 in the cell, or 2.5 a nm² (Me-amd is N,N'-dimethylacetamidinate, C4H9N2)", "note": "The saddle's mode hardly changes the reacting I–H distance, so it's mainly another motion, such as a turn, a slide or an approach to the slab. Its own record lists doubts.", "rev-vdW-DF2": -0.74, "r²SCAN+rVV10": -0.88, "optB88-vdW": -0.72, "RPBE": 0.35}, {"member": "CH2CHCH2*, 3 in the cell, or 3.0 a nm²", "note": "The saddle's mode hardly changes the reacting I–H distance, so it's mainly another motion, such as a turn, a slide or an approach to the slab. Its own record lists doubts.", "rev-vdW-DF2": -0.51, "r²SCAN+rVV10": -0.64, "optB88-vdW": -0.55, "RPBE": 0.23}, {"member": "PF3*, 3 in the cell, or 3.0 a nm²", "note": "The saddle's mode hardly changes the reacting I–H distance, so it's mainly another motion, such as a turn, a slide or an approach to the slab. Its own record lists doubts.", "rev-vdW-DF2": -0.84, "r²SCAN+rVV10": -0.97, "optB88-vdW": -0.87, "RPBE": -0.09}, {"member": "I*, 6 in the cell, or 6.0 a nm²", "note": "The saddle's mode hardly changes the reacting I–H distance, so it's mainly another motion, such as a turn, a slide or an approach to the slab. Its own record lists doubts.", "rev-vdW-DF2": -0.39, "r²SCAN+rVV10": -0.53, "optB88-vdW": -0.37, "RPBE": 0.59}, {"member": "Cl*, 7 in the cell, or 7.0 a nm²", "note": "Its own record lists doubts.", "rev-vdW-DF2": -0.17, "r²SCAN+rVV10": -0.23, "optB88-vdW": -0.2, "RPBE": 0.76}, {"member": "CO*, 10 in the cell, or 9.9 a nm²", "note": "Its own record lists doubts.", "rev-vdW-DF2": 0.03, "r²SCAN+rVV10": -0.19, "optB88-vdW": 0.0, "RPBE": 1.24}, {"member": "F*, 12 in the cell, or 11.9 a nm²", "note": "On the lowest proposed path DFT found no saddle, and its start relaxed straight to the products. Its own record lists doubts.", "r²SCAN+rVV10": -0.6, "optB88-vdW": -0.46, "RPBE": 0.65}]}]}